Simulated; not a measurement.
{"formula": "Mg3Au3Ga2", "space_group": "C2/m", "property": "Bader charges", "method": {"name": "r²SCAN, with Bader's analysis of the density", "program": "our DFT code", "known_error": "In our tests on over 100 crystals, our DFT code's and VASP's mean charges of an element differed by 0.01 e in the median, and by about 0.3 e at most, in perchlorates, where our DFT code's match a calculation with all the electrons."}, "notes": ["Sites are numbered by element in the order of the structure's list, and are given only where an element's atoms differ by 0.05 e or more.", "A Bader charge is not an oxidation state: in a salt it's usually smaller, and in an alloy it also counts how the atoms share the space.", "Our own script averages the atoms' charges, and gives any maximum of the density on a bond between two like atoms of a non-metal or metalloid to those atoms.", "Electrons between the atoms, as in an electride, count as an atom's unless the density has a maximum there.", "The values leave out spin–orbit coupling."], "values": {"mean_charges_e": {"Mg": 1.61, "Au": -1.56, "Ga": -0.07}, "charges_of_unlike_sites_e": {"Au1": -1.81, "Au2": -1.44}, "mean_basin_volumes_Å3": {"Mg": 5.8, "Au": 28.9, "Ga": 18.4}}, "structure": {"cell": {"a": 18.306, "b": 3.344, "c": 4.625, "beta": 94.34}, "sites": [["Mg", "2a", 0, 0, 0], ["Mg", "4i", 0.1196, 0, 0.5445], ["Au", "2d", 0, 0.5, 0.5], ["Au", "4i", 0.3692, 0, 0.9651], ["Ga", "4i", 0.2471, 0, 0.2545]], "relaxed_in": "r²SCAN", "starting_structure": "a calculated one from the Alexandria database"}, "ground_state": {"method": "r²SCAN", "program": "our DFT code", "energy_above_hull_meV_per_atom": 82, "magnetic_order": "none"}, "run_times": {"this_property": ["Our DFT code, r²SCAN single point with Bader charges (8 atoms, 630 k-points): 13 s on 16 vCPUs (Intel Xeon)."]}}